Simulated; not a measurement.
{"series": "The resistivity of Mg in place of an atom in conductors for wiring (those whose own defects typically add over 60 µΩ·cm per at.%)", "what_changes": "the conductor, and the site in a compound", "about": "These values are gathered from the members' own records, and the series may have further members that aren't given here. A pair of members is compared in the methods that have both. The methods disagree on it if two put it in opposite orders, each by more than any stated margin, and it's otherwise too close to tell if one is within that margin. Signs are counted likewise. A percentage is null where the mean size is within the margin. Agreement between methods doesn't show that they're right.", "quantities": [{"quantity": "the added resistivity in the dilute limit, in µΩ·cm per at.%, as a mean over directions", "methods_and_checks": ["The cold residual resistivity of a lone relaxed defect, by plane-wave PAW DFT, with no spin–orbit coupling. This method passed its lab check on elemental metals. The main method differed from the measured residual resistivities of 67 solutes and vacancies, in 12 elemental metals, by 30% on average, where our limit for passing is 35%. The 6 vacancies were off by a factor of 1.6 on average (5 too high), and the 12 solutes in cobalt by a factor of 1.6 on average (11 too low). The worst was a magnetic solute, too low by a factor of 4.9 in r²SCAN, but within a quarter in three other functionals. The main method differed from 6 less certain values, among them Ru's only two, by a factor of 2.3 on average. We found no measurement for Rh, Ir or a compound."], "members": [{"member": "CoSi: Mg on the Co site", "note": "Its final runs have a smearing of 0.03 eV, in place of our usual 0.1, unless this note says otherwise. Defects add very much in this crystal, as they do in semimetals. The value is only the slope at vanishing concentration, with the pure, cold crystal's Fermi level. A whole at.% would shift and blur the bands, and may add far less, as it may at room temperature. The small cell's value is 89% higher, so the large one's may not have converged. Its r²SCAN energy of formation is about 0.3 eV lower than in the small cell, and so may not have converged. In r²SCAN, PBEsol, RPBE and LAK the program warns that the defect's disturbance fills the supercell.", "r²SCAN": 843.0, "PBEsol": 710.0, "RPBE": 688.0, "LAK": 1010.0}, {"member": "CoSi: Mg on the Si site", "note": "Its final runs have a smearing of 0.03 eV, in place of our usual 0.1, unless this note says otherwise. Defects add very much in this crystal, as they do in semimetals. The value is only the slope at vanishing concentration, with the pure, cold crystal's Fermi level. A whole at.% would shift and blur the bands, and may add far less, as it may at room temperature. The small cell's value is 19% higher, so the large one's may not have converged.", "r²SCAN": 304.0, "PBEsol": 228.0, "RPBE": 232.0, "LAK": 447.0}, {"member": "MoSi2: Mg on the Mo site", "note": "Defects add very much in this crystal, as they do in semimetals. The value is only the slope at vanishing concentration, with the pure, cold crystal's Fermi level. A whole at.% would shift and blur the bands, and may add far less, as it may at room temperature. The small cell's value is 28% higher, so the large one's may not have converged. In r²SCAN, PBEsol, RPBE and LAK the program warns that the defect's disturbance fills the supercell.", "r²SCAN": 137.0, "PBEsol": 131.0, "RPBE": 132.0, "LAK": 143.0}, {"member": "MoSi2: Mg on the Si site", "note": "Defects add very much in this crystal, as they do in semimetals. The value is only the slope at vanishing concentration, with the pure, cold crystal's Fermi level. A whole at.% would shift and blur the bands, and may add far less, as it may at room temperature. The small cell's value is 71% higher, so the large one's may not have converged. In r²SCAN, PBEsol, RPBE and LAK the program warns that the defect's disturbance fills the supercell.", "r²SCAN": 58.2, "PBEsol": 43.6, "RPBE": 48.2, "LAK": 81.3}, {"member": "Al3Nb: Mg on the Al site 2b", "note": "Its final runs have a smearing of 0.03 eV, in place of our usual 0.1, unless this note says otherwise. Defects add very much in this crystal, as they do in semimetals. The value is only the slope at vanishing concentration, with the pure, cold crystal's Fermi level. A whole at.% would shift and blur the bands, and may add far less, as it may at room temperature. The small cell's value is 35% higher, so the large one's may not have converged.", "r²SCAN": 15.8, "PBEsol": 13.2, "RPBE": 13.9, "LAK": 18.8}, {"member": "Al3Nb: Mg on the Al site 4d", "note": "Its final runs have a smearing of 0.03 eV, in place of our usual 0.1, unless this note says otherwise. Defects add very much in this crystal, as they do in semimetals. The value is only the slope at vanishing concentration, with the pure, cold crystal's Fermi level. A whole at.% would shift and blur the bands, and may add far less, as it may at room temperature. The small cell's value is 50% higher, so the large one's may not have converged. In r²SCAN and PBEsol the program warns that the defect's disturbance fills the supercell.", "r²SCAN": 18.7, "PBEsol": 15.1, "RPBE": 15.6, "LAK": 22.5}, {"member": "Al3Nb: Mg on the Nb site", "note": "Its final runs have a smearing of 0.03 eV, in place of our usual 0.1, unless this note says otherwise. Defects add very much in this crystal, as they do in semimetals. The value is only the slope at vanishing concentration, with the pure, cold crystal's Fermi level. A whole at.% would shift and blur the bands, and may add far less, as it may at room temperature. The small cell's value is 39% higher, so the large one's may not have converged. Its r²SCAN energy of formation is about 0.4 eV lower than in the small cell, and so may not have converged. In r²SCAN, PBEsol, RPBE and LAK the program warns that the defect's disturbance fills the supercell.", "r²SCAN": 148.0, "PBEsol": 133.0, "RPBE": 131.0, "LAK": 155.0}], "agreement": {"margin": 0.1, "all methods": {"on_each_member's_sign": {"agree": 7, "disagree": 0}, "on_each_pair's_order": {"agree": 20, "disagree": 1}}, "PBEsol against r²SCAN": {"on_each_member's_sign": {"agree": 7, "disagree": 0}, "on_each_pair's_order": {"agree": 21, "disagree": 0}, "mean_difference": -35.8, "mean_absolute_difference_as_percent_of_the_mean_size": 16.4, "mean_absolute_difference_in_changes_between_members_as_percent_of_their_mean_size": 17.3}, "RPBE against r²SCAN": {"on_each_member's_sign": {"agree": 7, "disagree": 0}, "on_each_pair's_order": {"agree": 20, "disagree": 1}, "mean_difference": -37.7, "mean_absolute_difference_as_percent_of_the_mean_size": 17.3, "mean_absolute_difference_in_changes_between_members_as_percent_of_their_mean_size": 19.4}, "LAK against r²SCAN": {"on_each_member's_sign": {"agree": 7, "disagree": 0}, "on_each_pair's_order": {"agree": 21, "disagree": 0}, "mean_difference": 50.4, "mean_absolute_difference_as_percent_of_the_mean_size": 23.1, "mean_absolute_difference_in_changes_between_members_as_percent_of_their_mean_size": 25.1}}}]}